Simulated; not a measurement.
{"conductor": "Cu (fcc)", "boundary": "Σ5 (210)[001] symmetric tilt boundary", "disorientation_deg": 36.9, "guest": "Ag", "series": ["The resistance that guests add to the Σ5 (210)[001] symmetric tilt boundary of Cu (fcc)", "The resistance that Ag adds to conductors' grain boundaries"], "method": "Landauer transmission at zero bias between two semi-infinite perfect crystals, from plane-wave PAW DFT in our DFT code, in r²SCAN, PBEsol and LAK (the meta-GGA of Lebeda, Aschebrock and Kümmel), all on one structure. The junction's potential comes from a slab of 61 atoms, with about 15 Å or more of each crystal, k-points that span 38 Å or more, a Gaussian smearing of 0.1 eV and no search for lower electronic states. The program then solved that slab again with Fermi–Dirac occupations at 300 K, on k-points that it chose for an error of 1% in the resistance (612 inequivalent ones in r²SCAN, where the table of runs counts the first run's). Each crystal's potential comes from a bulk run of its own. The plane waves fade out smoothly around 450 eV in r²SCAN, 360 eV in PBEsol and 570 eV in LAK. The conductance per area, G, is averaged over the electrons' energies at 300 K, with the atoms at rest, and is summed over 1,867 inequivalent k-points in r²SCAN, which the program refined. With G₁ and G₂ the perfect crystals' ballistic conductances, the specific resistance is 1/G − (1/G₁ + 1/G₂)/2, a formula that takes the arriving electrons' directions to be randomised. 1 fΩ m² is 10⁻¹⁵ Ω m². Those sizes and methods are of the cell with 7.0 guests per nm². The clean boundary has the same cutoffs, in its own repeat.", "structure_found_by": "The clean boundary is flat, ordered and at 0 K. 1,082 trials on interatomic potentials, ranked by the learned potential PET-MAD, proposed its forms. r²SCAN relaxed the best in a periodic bicrystal, whose boundaries are about 12 Å apart, and this is the lowest that ended soundly, or the simplest that ties with it. It was then set between two perfect crystals at r²SCAN's lattice, which were held at the offset of that bicrystal's grains, and r²SCAN relaxed the 19 Å between them again, in a slab with about 7 Å or more of each. At 1.17 guests per nm², a learned potential proposed the guest's sites, r²SCAN relaxed 6 of them, and the lowest sound one was taken. Each denser cell starts from that site in a smaller repeat, with no new search, so it needn't be the lowest form at its coverage, and whether it would form wasn't calculated. Every cell was relaxed as a bicrystal with guests at one of its two boundaries, whose grains could part and slide, and then between perfect crystals as the clean one was. The guests are an ordered array, and not a random one. The dilute guest had no moment over 0.1 μB, so no cell has spin.", "tests": "On 15 ordered grain boundaries in 11 conductors, 25 Å of each crystal in the slab changed the resistance by at most 0.5%. Relaxing a region about 10 Å thicker around each of those boundaries changed its resistance by at most 2%. As a second code, SIESTA with TBtrans repeated 200 of our smaller ordered boundaries in PBEsol, on the same structures and by the same formula. Of those, 95 had a guest, and 183 were drawn at random. It gave no result on 2 more. Our DFT code's whole resistance differed from SIESTA's by a median 1.3%, and by at most 20%. In seven null tests, in which the guest was the host's own atom in a shaken supercell, the resistance came within 1.5% of the clean boundary's, and our margin for a real change is twice that. Without the refined run, what the guests add in the main method moved by a median 0.2% of the clean boundary's resistance, and by at most 3%, in 51 cells of 19 cases. A null test at copper's coherent twin was then 3.6% off, so without that run the margin is 7% at a boundary that reflects under a tenth.", "lab_check": "We found no usable measurement of what a known amount of an impurity adds to a boundary's resistance. On elemental metals' clean boundaries this method missed its lab check, as in earlier studies, since real polycrystals resisted up to several times as much.", "the_dilute_site": {"about": "In r²SCAN, PBEsol and RPBE, on r²SCAN's structures, scaled to each method's lattice, at a fixed length and at 0 K. A negative energy favours the boundary over the guest's lowest site in the bulk. In 20 tests, twice the area moved such an energy by about 0.04 eV on average (3 to 6% of the mean size), and by 0.2 eV at most. The lab check above isn't of these energies.", "sort": "in place of Cu", "distance_from_the_boundary's_plane_A": 0.0, "segregation_energy_eV": {"r²SCAN": -0.59, "PBEsol": -0.57, "RPBE": -0.49}}, "by_coverage": [{"guests_per_nm2": 1.17, "guests'_spacing_along_their_rows_and_between_those_A": [8.8, 9.8], "results": {"r²SCAN": {"specific_resistance_fOhm_m2": 0.156, "conductance_per_fOhm_m2": 0.9797, "perfect_crystal's_ballistic_conductance_per_fOhm_m2": 1.16, "percent_of_channels_reflected": 15.3, "program's_estimate_of_the_k_sum's_error_in_the_conductance_percent": 0.5}, "PBEsol": {"specific_resistance_fOhm_m2": 0.153, "conductance_per_fOhm_m2": 0.9844, "perfect_crystal's_ballistic_conductance_per_fOhm_m2": 1.16, "percent_of_channels_reflected": 15.1, "program's_estimate_of_the_k_sum's_error_in_the_conductance_percent": 0.5}, "LAK": {"specific_resistance_fOhm_m2": 0.162, "conductance_per_fOhm_m2": 0.9728, "perfect_crystal's_ballistic_conductance_per_fOhm_m2": 1.15, "percent_of_channels_reflected": 15.7, "program's_estimate_of_the_k_sum's_error_in_the_conductance_percent": 0.5}}, "clean_boundary's_specific_resistance_fOhm_m2": {"r²SCAN": 0.142, "PBEsol": 0.14, "LAK": 0.146}, "added_resistance_fOhm_m2": {"r²SCAN": 0.014, "PBEsol": 0.013, "LAK": 0.016}, "added_as_percent_of_the_clean": {"r²SCAN": 10, "PBEsol": 10, "LAK": 11}, "agreement": "All 3 methods with a value have it raise the resistance, by 10% to 11%.", "in_r²SCAN": {"guest's_neighbours_within_1.25_times_its_shortest_bonds_A": {"Cu": [2.68, 2.68, 2.68, 2.68, 2.68, 2.68, 2.68, 2.68, 2.72, 2.72, 2.72, 2.72]}, "widening_over_the_clean_boundary_A": 0.07, "grains'_slide_from_the_start_A": 0.0, "largest_change_in_a_distance_under_3.5_A_from_the_start_A": 0.01, "guest's_Bader_charge_e": -0.11}}, {"guests_per_nm2": 3.5, "guests'_spacing_along_their_rows_and_between_those_A": [4.4, 6.5], "results": {"r²SCAN": {"specific_resistance_fOhm_m2": 0.191, "conductance_per_fOhm_m2": 0.9478, "perfect_crystal's_ballistic_conductance_per_fOhm_m2": 1.16, "percent_of_channels_reflected": 18.1, "program's_estimate_of_the_k_sum's_error_in_the_conductance_percent": 0.3}, "PBEsol": {"specific_resistance_fOhm_m2": 0.186, "conductance_per_fOhm_m2": 0.954, "perfect_crystal's_ballistic_conductance_per_fOhm_m2": 1.16, "percent_of_channels_reflected": 17.7, "program's_estimate_of_the_k_sum's_error_in_the_conductance_percent": 0.4}, "LAK": {"specific_resistance_fOhm_m2": 0.2, "conductance_per_fOhm_m2": 0.938, "perfect_crystal's_ballistic_conductance_per_fOhm_m2": 1.15, "percent_of_channels_reflected": 18.7, "program's_estimate_of_the_k_sum's_error_in_the_conductance_percent": 0.4}}, "clean_boundary's_specific_resistance_fOhm_m2": {"r²SCAN": 0.142, "PBEsol": 0.14, "LAK": 0.146}, "added_resistance_fOhm_m2": {"r²SCAN": 0.049, "PBEsol": 0.046, "LAK": 0.053}, "added_as_percent_of_the_clean": {"r²SCAN": 34, "PBEsol": 33, "LAK": 37}, "agreement": "All 3 methods with a value have it raise the resistance, by 33% to 37%.", "in_r²SCAN": {"guest's_neighbours_within_1.25_times_its_shortest_bonds_A": {"Cu": [2.68, 2.68, 2.69, 2.69, 2.7, 2.7, 2.7, 2.7, 2.71, 2.71, 2.75, 2.75]}, "widening_over_the_clean_boundary_A": 0.18, "grains'_slide_from_the_start_A": 0.0, "largest_change_in_a_distance_under_3.5_A_from_the_start_A": 0.13, "guest's_Bader_charge_e": -0.1}}, {"guests_per_nm2": 7.0, "guests'_spacing_along_their_rows_and_between_those_A": [3.6, 4.0], "results": {"r²SCAN": {"specific_resistance_fOhm_m2": 0.247, "conductance_per_fOhm_m2": 0.8997, "perfect_crystal's_ballistic_conductance_per_fOhm_m2": 1.16, "percent_of_channels_reflected": 22.3, "program's_estimate_of_the_k_sum's_error_in_the_conductance_percent": 0.3}, "PBEsol": {"specific_resistance_fOhm_m2": 0.238, "conductance_per_fOhm_m2": 0.9087, "perfect_crystal's_ballistic_conductance_per_fOhm_m2": 1.16, "percent_of_channels_reflected": 21.6, "program's_estimate_of_the_k_sum's_error_in_the_conductance_percent": 0.3}, "LAK": {"specific_resistance_fOhm_m2": 0.263, "conductance_per_fOhm_m2": 0.8854, "perfect_crystal's_ballistic_conductance_per_fOhm_m2": 1.15, "percent_of_channels_reflected": 23.3, "program's_estimate_of_the_k_sum's_error_in_the_conductance_percent": 0.3}}, "clean_boundary's_specific_resistance_fOhm_m2": {"r²SCAN": 0.142, "PBEsol": 0.14, "LAK": 0.146}, "added_resistance_fOhm_m2": {"r²SCAN": 0.105, "PBEsol": 0.098, "LAK": 0.117}, "added_as_percent_of_the_clean": {"r²SCAN": 74, "PBEsol": 70, "LAK": 80}, "agreement": "All 3 methods with a value have it raise the resistance, by 70% to 80%.", "in_r²SCAN": {"guest's_neighbours_within_1.25_times_its_shortest_bonds_A": {"Cu": [2.68, 2.68, 2.68, 2.68, 2.69, 2.69, 2.74, 2.74, 2.74, 2.74, 2.83, 2.83]}, "widening_over_the_clean_boundary_A": 0.35, "grains'_slide_from_the_start_A": 0.0, "largest_change_in_a_distance_under_3.5_A_from_the_start_A": 0.19, "guest's_Bader_charge_e": -0.1}}], "the_boundary": {"about": "In r²SCAN, for the clean boundary in the periodic bicrystal. A bond joins atoms within 3.05 Å. An atom is disturbed if its neighbours lie, as a root mean square, over a tenth of the shortest bond from their places in either grain.", "lattice_constants_A": [3.576, 3.576, 3.576], "energy_J_m2": 0.999, "excess_volume_A3_per_A2": 0.35, "repeat's_area_A2": 14.3, "the_boundary's_plane_is": "a mirror", "disturbed_atoms_per_nm2": 35.0, "net_bonds_missing_per_nm2": 21.0, "shortest_distances_A": {"bicrystal": {"Cu–Cu": 2.27}, "bulk": {"Cu–Cu": 2.53}}}, "structure_at_7.0_guests_per_nm2": {"guest's_place_among_the_atoms_between_counted_from_0": 11, "repeat_in_the_plane_A": [[3.5757, 0.0, 0.0], [-1.7878, 3.9977, 0.0]], "lower_crystal": {"fills_the_heights_below_A": 2.983, "vectors_A": [[-3.5757, 0.0, 0.0], [-1.7878, -3.9977, 0.0], [-1.7878, -1.5991, 0.7995]], "atoms_A": [["Cu", 0.891, 0.782, 5.782]]}, "atoms_between_A": [["Cu", 0.891, 1.581, 3.378], ["Cu", 0.891, 3.981, 4.185], ["Cu", -0.897, 2.382, 4.982], ["Cu", 0.891, 0.785, 5.782], ["Cu", 0.891, 3.183, 6.58], ["Cu", 2.678, 1.582, 7.385], ["Cu", -0.897, 3.984, 8.181], ["Cu", 0.89, 2.394, 8.972], ["Cu", 2.678, 0.779, 9.794], ["Cu", -0.897, 3.193, 10.605], ["Cu", 0.89, 1.614, 11.306], ["Ag", 2.678, 0.02, 12.517], ["Cu", 0.891, 1.615, 13.727], ["Cu", -0.897, 3.193, 14.428], ["Cu", 2.678, 0.779, 15.239], ["Cu", 0.891, 2.394, 16.061], ["Cu", -0.897, 3.985, 16.852], ["Cu", 2.678, 1.583, 17.648], ["Cu", 0.891, 3.183, 18.453], ["Cu", 0.891, 0.786, 19.251], ["Cu", -0.897, 2.382, 20.051], ["Cu", 0.891, 3.982, 20.848], ["Cu", 0.891, 1.581, 21.655]], "upper_crystal": {"fills_the_heights_above_A": 22.05, "vectors_A": [[3.5757, 0.0, 0.0], [1.7878, 3.9977, 0.0], [1.7878, 1.5991, 0.7995]], "atoms_A": [["Cu", 0.891, 3.18, 18.452]]}}, "run_times": ["r²SCAN relaxation between two leads, in our DFT code, 2 runs (41 atoms): 29 to 48 s each on 16 vCPUs (AMD EPYC).", "r²SCAN relaxation of a bicrystal and its third vector, in our DFT code, 2 runs (180 atoms): 12 to 16 s each on one H200.", "r²SCAN relaxation between two leads, in our DFT code, 2 runs (82 to 246 atoms): 11 to 29 s each on one H200.", "r²SCAN transmission in our DFT code, 3 runs (61 to 366 atoms): 103 to 3,962 s each on one H200.", "PBEsol transmission in our DFT code, 2 runs (122 to 366 atoms): 155 to 2,888 s each on one H200.", "LAK transmission in our DFT code, 2 runs (122 to 366 atoms): 234 to 5,737 s each on one H200.", "PBEsol transmission in our DFT code, 2 runs (61 atoms): 1,922 to 4,547 s each on 32 vCPUs (AMD EPYC).", "LAK transmission in our DFT code, 2 runs (61 atoms): 4,638 to 12,353 s each on 32 vCPUs (AMD EPYC, Intel Xeon).", "r²SCAN relaxation of a bicrystal and its third vector, in our DFT code, 4 runs (30 to 60 atoms): 8 to 62 s each on 16 vCPUs (AMD EPYC).", "r²SCAN transmission in our DFT code (61 atoms): 6,958 s on 32 vCPUs (AMD EPYC)."]}